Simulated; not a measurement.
{"formula": "Zn2As2O7", "space_group": "C2/c", "property": "Bader charges", "method": {"name": "r²SCAN, with Bader's analysis of the density", "program": "our DFT code", "known_error": "In our tests on over 100 crystals, our DFT code's and VASP's mean charges of an element differed by 0.01 e in the median, and by about 0.3 e at most, in perchlorates, where our DFT code's match a calculation with all the electrons."}, "notes": ["A Bader charge is not an oxidation state: in a salt it's usually smaller, and in an alloy it also counts how the atoms share the space.", "Our own script averages the atoms' charges, and gives any maximum of the density on a bond between two like atoms of a non-metal or metalloid to those atoms.", "The remaining notes are on the crystal's structure and ground state.", "The gap in r²SCAN is typically 20 to 30% too narrow, by our tests."], "values": {"mean_charges_e": {"Zn": 1.45, "As": 2.87, "O": -1.23}, "mean_basin_volumes_Å3": {"Zn": 9.6, "As": 7.5, "O": 14.3}}, "structure": {"cell": {"a": 20.171, "b": 8.422, "c": 9.659, "beta": 100.04}, "sites": [["Zn", "8f", 0.0158, 0.1853, 0.0377], ["Zn", "8f", 0.164, 0.3152, 0.1651], ["Zn", "8f", 0.1845, 0.3136, 0.7078], ["As", "8f", 0.0684, 0.4832, 0.8679], ["As", "8f", 0.0984, 0.0017, 0.3135], ["As", "8f", 0.2408, 0.0186, 0.539], ["O", "4e", 0, 0.5942, 0.25], ["O", "8f", 0.0315, 0.0123, 0.8956], ["O", "8f", 0.0517, 0.3473, 0.4411], ["O", "8f", 0.0861, 0.3337, 0.984], ["O", "8f", 0.0925, 0.1597, 0.2056], ["O", "8f", 0.1159, 0.1611, 0.7331], ["O", "8f", 0.1306, 0.4986, 0.7728], ["O", "8f", 0.1603, 0.0617, 0.4535], ["O", "8f", 0.2071, 0.4916, 0.5785], ["O", "8f", 0.2372, 0.1544, 0.1243], ["O", "8f", 0.2443, 0.3263, 0.3517]], "relaxed_in": "r²SCAN", "starting_structure": "a measured one from the Crystallography Open Database"}, "ground_state": {"method": "r²SCAN", "program": "our DFT code", "energy_above_hull_meV_per_atom": 0, "magnetic_order": "none"}, "run_times": {"this_property": ["Our DFT code, r²SCAN single point with Bader charges (66 atoms, 50 k-points): 56 s on 16 vCPUs (AMD EPYC)."]}}